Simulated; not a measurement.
{"formula": "Hf2Mn", "space_group": "C2/m", "property": "magnetocrystalline anisotropy and orbital moments", "method": {"name": "r²SCAN with spin–orbit coupling, in the projected form, by second variation, summed by tetrahedra", "program": "dft", "known_error": "On 20 ferromagnetic metals in our tests, given their measured structures and orders, it had the measured easy direction for 16 and the anisotropy constant within a factor of two for 10, but another order can reverse its sign. r²SCAN has no unique form for spins that can tilt. On 60 random magnets with small cells, in the DFT code but with smearing, older PAW data and coarser k-meshes, the spin–orbit part in its multicollinear form, which we trust less, differed from the projected form's by a median of 21%, and had the other sign for 6. In the projected form, second variation came within 10% of self-consistent runs for 56 of the 58 of those that had both."}, "notes": ["These values belong to the calculated collinear order, which may well not be the real one, and another order would have others.", "With so heavy an element, second variation can be a third off a self-consistent result.", "The anisotropy is for 0 K, and includes the dipolar energy. We haven't tested the orbital moments against measurements.", "An element's sites are numbered as they come in the structure.", "The remaining notes are on the crystal's structure and ground state.", "r²SCAN can give a metal moments that are too large, or that the real one lacks, and can choose the wrong order.", "r²SCAN's large moments on Mn made several metals' volumes over 5% too large in our tests."], "caution": "The crystal's structure or ground state is in some doubt; see the notes after the results.", "values": {"anisotropy_constant_MJ_per_m3": 2.84, "anisotropy_energy_meV_per_magnetic_atom": 1.1, "easy_axis": "[1 0 −3]", "hard_axis": "[0.92 0 1]", "direction_is_clear_of_the_k_point_error": true, "orbital_moments_μB": {"spins along [1 0 −3]": {"Hf1": -0.043, "Hf2": -0.02, "Mn": -0.031}, "spins along b": {"Hf1": -0.018, "Hf2": -0.013, "Mn": -0.038}}}, "structure": {"cell": {"a": 10.997, "b": 3.146, "c": 8.055, "beta": 121.68}, "sites": [["Hf", "4i", 0.0965, 0, 0.3531], ["Hf", "4i", 0.3538, 0, 0.9555], ["Mn", "4i", 0.3686, 0, 0.3332]], "relaxed_in": "r²SCAN", "starting_structure": "a guess, made by putting other elements into a known structure and scaling its cell"}, "ground_state": {"method": "r²SCAN", "program": "dft", "energy_above_hull_meV_per_atom": 86, "magnetic_order": "antiferromagnetic"}, "notes_on_the_results": {"notes": ["In the calculated order, spins are parallel out to 4.16 Å, and opposed in all of the Mn–Mn pairs at 4.84 Å and in all at 4.88 Å. The real crystal's pattern can be another.", "Spin–orbit coupling is added to the collinear state by second variation. In r²SCAN the spin moments within atomic spheres are Hf1 ±0.20, Hf2 ±0.16, Mn ±3.54 μB.", "The easiest direction is [1 0 −3]. Spins along b cost 1.05 meV per magnetic atom more, and along [0.92 0 1], the hardest, 1.28. The barrier between the first two is K = 2.84 MJ/m³, to within about 0.05 from the k-points and how they are summed.", "In meV per magnetic atom, the energy along b less that along [1 0 −3] is made of +1.14 from spin–orbit coupling in second variation with smearing, +0.02 from removing the smearing and −0.10 from the dipolar fields between the atoms (without a sample's shape). Half the change in each element's spin–orbit energy is Hf +0.97, Mn +0.10. That splits what two elements cause together equally between them, and would add up to the first part if second order were exact.", "Orbital moments are means over a site's atoms, projected on orthogonalised (Löwdin) atomic orbitals, in second variation, and positive where parallel to the atom's spin.", "The dipolar part is summed over the spin density of the run without spin–orbit coupling. It leaves out each atom's field on itself, taking an atom to be all the points that lie nearest to it.", "In its projected form, r²SCAN sees the spin density only along the direction that is being tested, so a tilt of the spins away from that direction has no exchange field.", "The finest k-mesh has 1,440 points. The directions' energies are summed on it by tetrahedra, which have no smearing but converge more slowly with the k-mesh. The density, the spin and orbital moments and the elements' shares have a Gaussian smearing of 0.1 eV. The PAW data and the cutoff, of 528 eV, are the defaults of the DFT code.", "The remaining notes are on the crystal's structure and ground state.", "Another structure of this formula, one from the Materials Project in space group Fd-3m, lies 48 meV per atom below the crystal."]}, "run_times": {"this_property": ["r²SCAN single point (12 atoms, 180 k-points, spin-polarised): 28 s on 8 vCPUs (Intel Xeon).", "NumPy and SciPy, dipolar sum over the spin density: 3 s on 8 vCPUs (Intel Xeon).", "r²SCAN single point with force-theorem magnetic anisotropy, continued from the converged state (12 atoms, 180 k-points, 1,440-point k-mesh for the non-self-consistent bands, spin-polarised): 8.1 min on 8 vCPUs (Intel Xeon).", "Together these used 69 vCPU-minutes."]}}